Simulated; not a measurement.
{"formula": "V2ZnGa", "space_group": "P4/mmm", "property": "Bader charges", "method": {"name": "r²SCAN, with Bader's analysis of the density", "program": "our DFT code", "known_error": "In our tests on over 100 crystals, our DFT code's and VASP's mean charges of an element differed by 0.01 e in the median, and by about 0.3 e at most, in perchlorates, where our DFT code's match a calculation with all the electrons."}, "notes": ["A Bader charge is not an oxidation state: in a salt it's usually smaller, and in an alloy it also counts how the atoms share the space.", "Our own script averages the atoms' charges, and gives any maximum of the density on a bond between two like atoms of a non-metal or metalloid to those atoms.", "Electrons between the atoms, as in an electride, count as an atom's unless the density has a maximum there.", "The remaining notes are on the crystal's structure and ground state.", "r²SCAN can give a metal moments that are too large, or that the real one lacks, and can choose the wrong order.", "r²SCAN's large moments on V made several metals' volumes over 5% too large in our tests."], "structure": {"cell": {"a": 3.749, "c": 3.993}, "sites": [["V", "2e", 0, 0.5, 0.5], ["Zn", "1a", 0, 0, 0], ["Ga", "1c", 0.5, 0.5, 0]], "relaxed_in": "r²SCAN", "starting_structure": "a calculated one from the Alexandria database"}, "values": {"mean_charges_e": {"V": 0.63, "Zn": -0.57, "Ga": -0.69}, "mean_basin_volumes_Å3": {"V": 12.1, "Zn": 15.1, "Ga": 16.9}}, "ground_state": {"method": "r²SCAN", "program": "our DFT code", "energy_above_hull_meV_per_atom": 0, "magnetic_order": "antiferromagnetic"}, "run_times": {"this_property": ["Our DFT code, r²SCAN single point with Bader charges (8 atoms, 784 k-points, spin-polarised): 27 s on 4 vCPUs (AMD EPYC)."]}}